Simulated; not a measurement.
{"material": "amorphous Zn₅₁Sn₄₉ oxide", "nominal_atomic_percent": {"O": 59.84, "Sn": 19.68, "Zn": 20.48}, "how_its_cells_were_made": "The learned potential PET-MAD-S 1.6 cooled 6 melts of about 102 atoms (starting temperature 3200 to 3700 K) at 70 to 82 K/ps, with its pressure corrected to DFT's, to 45% of their starting temperature, and then to 300 K in a few ps. VASP, in r²SCAN+rVV10 without spin, then relaxed each glass's atoms and volume at 0 K. Springs kept the hot anions from pairing. So fast a quench leaves more disorder than a real glass has, and the composition may really crystallise or unmix.", "cell": "Number 2 of 6. One cell's values scatter about the glass's.", "atoms_in_the_cell": {"O": 61, "Sn": 20, "Zn": 21}, "structure": {"method": "A learned potential's quench, last relaxed in r²SCAN+rVV10 by our DFT code.", "cubic_cell_side_angstrom": 10.817, "positions_angstrom": {"O": [[9.94, 8.17, 8.66], [2.87, 7.08, 8.3], [1.97, 9.93, 9.12], [10.51, 2.36, 6.72], [3.67, 5.44, 3.01], [1.03, 3.37, 10.37], [6.05, 7.28, 4.31], [6.2, 4.34, 1.59], [7.89, 6.82, 9.61], [5.34, 9.26, 5.95], [7.49, 2.51, 3.55], [2.19, 1.21, 5.89], [4.66, 1.29, 9.95], [0.12, 9.41, 5.63], [8.35, 9.12, 4.32], [9.53, 10.11, 10.6], [2.08, 1.85, 8.57], [6.55, 4.61, 4.94], [6.08, 6.88, 1.12], [0.47, 4.78, 8.1], [1.99, 2.96, 3.29], [3.55, 4.23, 7.97], [6.06, 4.23, 9.86], [3.86, 9.34, 0.67], [6.19, 0.5, 4.68], [0.42, 9.55, 2.88], [10.74, 6.15, 10.43], [8.93, 7.8, 1.75], [7.26, 1.58, 0.7], [0.7, 5.22, 1.9], [8.94, 4.36, 9.81], [4.6, 8.91, 8.75], [7.87, 8.15, 6.67], [5.13, 1.67, 2.13], [0.59, 6.59, 4.04], [7.2, 0.04, 7.69], [6.35, 9.54, 2.37], [1.94, 4.29, 5.61], [4.32, 0.63, 7.32], [3.33, 0.11, 3.51], [10.28, 3.91, 4.34], [6.8, 2.86, 7.18], [8.83, 0.22, 2.55], [10.04, 2.49, 1.34], [8.71, 5.04, 1.63], [3.22, 6.74, 5.7], [8.89, 5.67, 6.87], [0.63, 6.93, 6.57], [1.92, 0.57, 1.05], [6.7, 9.77, 10.16], [8.76, 0.49, 5.7], [2.81, 8.23, 3.41], [3.24, 6.48, 0.09], [9.54, 1.66, 9.07], [1.4, 8.51, 0.48], [3.81, 3.68, 0.53], [8.43, 6.3, 4.07], [2.81, 9.31, 6.2], [4.42, 2.33, 5.15], [0.05, 1.33, 3.82], [5.67, 6.3, 7.16]], "Sn": [[2.09, 5.57, 7.13], [10.35, 4.33, 0.52], [3.02, 8.32, 9.95], [7.27, 9.92, 5.89], [4.31, 7.87, 7.02], [6.86, 0.69, 2.57], [1.55, 8.06, 5.03], [4.07, 0.06, 5.35], [7.41, 7.92, 3.01], [9.65, 6.07, 8.75], [2.37, 9.73, 2.11], [0.88, 2.63, 5.12], [0.26, 2.77, 8.57], [6.39, 2.63, 5.27], [4.49, 5.47, 1.26], [7.23, 6.35, 5.83], [5.57, 10.73, 8.8], [7.4, 5.41, 0.08], [9.92, 10.46, 4.23], [5.59, 2.64, 0.39]], "Zn": [[2.03, 10.79, 7.39], [0.98, 1.9, 2.0], [1.37, 6.62, 0.82], [5.72, 8.85, 0.67], [5.68, 4.44, 7.96], [10.22, 5.54, 5.37], [0.24, 9.35, 9.78], [7.44, 4.6, 3.17], [10.01, 6.44, 2.68], [2.83, 3.78, 9.73], [3.67, 2.12, 3.23], [1.82, 4.96, 3.54], [9.83, 9.5, 1.54], [9.39, 2.6, 3.2], [9.04, 1.19, 0.05], [2.68, 0.82, 10.15], [8.55, 1.6, 7.39], [9.84, 8.29, 6.75], [4.22, 6.98, 3.97], [8.25, 8.8, 9.64], [3.42, 2.48, 6.99]]}}, "density": {"method": "The volume that VASP's r²SCAN+rVV10 gave after the learned potential's quench.", "known_error": "It was 4% from the measured density (root mean square) in 45 oxide glasses and dense films.", "g_per_cm3": 6.2}, "thermal_conductivity": {"method": "Calculated by the harmonic theory of Allen and Feldman, in r²SCAN+rVV10 without spin, by our plane-wave PAW DFT code. That relaxed the cell's atoms again at its volume, to 0.003 eV/Å, and found its force constants by perturbation theory, at 500 eV and Γ. They were interpolated to 4×4×4 wavevectors, with the long-ranged forces of the Born charges. A mode's diffusivity sums its couplings to the others by the heat flux, and we gave that sum's delta function a Gaussian's standard deviation of 0.98 meV, which is four spacings of the lower half of the modes. The modes have Bose–Einstein statistics, and the structure is frozen at every temperature. Anharmonicity, the long free paths of sound waves, any electrons' heat and a film's interfaces are left out.", "known_error": "It usually reads low, and it failed its check on films. For about 55 bulk oxide glasses at room temperature, it gave a median 0.8 of the measured value, and 0.65 to 1.1 for eight in ten. About a quarter of those were measured as diffusivities, which we multiplied by our own heat capacities. For 19 oxide and nitride films the median was 0.8 too, but that range was 0.5 to 1.6, and it predicted the changes between one laboratory's films no better than assuming none. In–Zn and In–Ga–Zn oxides read 0.45 to 0.75, and no oxide of Hf or Zr could be checked. Other temperatures are nearly unchecked, and the cold values can be much lower still, as Si₃N₄'s was at 100 K.", "at_300_k_w_per_m_k": 0.825, "along_x_y_and_z_at_300_k_w_per_m_k": [0.838, 0.779, 0.857], "by_temperature_w_per_m_k": {"100 K": 0.464, "150 K": 0.61, "200 K": 0.709, "250 K": 0.777, "300 K": 0.825, "400 K": 0.882, "500 K": 0.914, "600 K": 0.932}}, "dielectric_response": {"method": "Perturbation theory in r²SCAN+rVV10 by our DFT code, on a shifted 2×2×2 mesh, with the ions' part from the harmonic modes at Γ. One soft mode can dominate that part in a cell.", "known_error": "These weren't themselves checked against measurements. In 356 oxide cells both constants were a median 2% above those of a method in VASP, whose static constant erred by about 25% against measured oxides. That one was 1.6 to 1.8 times too high for five of nine films with much La or Zr, and only 0.4 to 0.6 of the four highest measured constants, those of Nb₂O₅, SrTa₂O₆, LaLuO₃ and a bismuth borate.", "electronic_dielectric_constant": 4.23, "static_dielectric_constant": 14.6, "mean_born_charges_e": {"O": -2.06, "Sn": 3.99, "Zn": 2.2}}, "run_times": ["r²SCAN+rVV10 relaxation, perturbation theory with a field and Allen–Feldman sums in our DFT code (102 atoms): 631 s on 16 vCPUs (AMD EPYC)."]}